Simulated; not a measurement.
{"formula": "YPt6Cu6", "space_group": "Immm", "property": "optical response and colour of a metal", "method": {"name": "r²SCAN", "program": "dft", "known_error": "In our tests on 21 metals, its reflectance near 633 nm missed the measured one by 4 percentage points in the median, but by 19 to 28 in copper, TiN and AuAl₂, and in an earlier test by 38 in VN."}, "notes": ["The spectrum is that of independent particles, without local fields or spin–orbit coupling. The free electrons' damping isn't calculated, but taken as 0.1 eV. The transitions between bands are smeared by 0.1 eV, and their lifetimes, which would smooth peaks and dips, are left out.", "A reflectance is a flat surface's at normal incidence, and the colour is that of its mirror reflection in daylight. They and ε are means over polarisations. The film is free-standing and has that mean ε, and the sunlight is AM1.5G. The sphere is far smaller than the wavelength, and a value for a range is a mean over photon energy.", "r²SCAN puts the filled d bands of Cu too high, so any transitions from them begin too low, in a true metal by some tenths of an eV.", "The lowest plasmon is taken as the first energy at which ε₁ rises through zero with an ε₂ under 2, or under 5 if that zero is sharp."], "structure": {"cell": {"a": 4.964, "b": 8.58, "c": 8.779}, "sites": [["Y", "2a", 0, 0, 0], ["Pt", "4g", 0, 0.3421, 0], ["Pt", "4h", 0, 0.2989, 0.5], ["Pt", "4i", 0, 0, 0.3452], ["Cu", "4j", 0.5, 0, 0.2317], ["Cu", "8k", 0.25, 0.25, 0.25]], "relaxed_in": "r²SCAN", "starting_structure": "a calculated one from the Alexandria database"}, "values": {"unscreened_plasma_energy_of_free_electrons_eV": 4.02, "least_unscreened_plasma_energy_over_polarisations_eV": 3.53, "polarisation_of_plasmon_and_onset": "along a", "lowest_plasmon_eV": null, "interband_onset_eV": null, "reflectance_percent": {"450 nm": 57, "550 nm": 60, "633 nm": 62, "650 nm": 63}, "permittivity_at_633_nm": {"ε1": -6.7, "ε2": 23}, "interband_ε2": {"0.5 eV": 94, "0.75 eV": 50, "1 eV": 53, "1.25 eV": 37, "1.5 eV": 28, "2 eV": 22, "3 eV": 14, "5 eV": 5.5}, "plasmonic_quality_−ε1/ε2_at_633_nm": 0.29, "colour_CIELAB": {"L*": 82, "a*": 0, "b*": 3, "C*": 3}, "sunlight_absorbed_by_an_opaque_piece_percent": 35, "daylight_through_a_10_nm_film_percent": 21, "width_of_hyperbolic_range_eV": 0.0, "absorption_of_a_small_sphere_in_water_um2_per_um3": {"400 to 700 nm": 15, "700 to 1350 nm": 4.3}, "mean_interband_ε2_from_800_to_2500_nm": 48}, "ground_state": {"method": "r²SCAN", "program": "dft", "energy_above_hull_meV_per_atom": 48, "magnetic_order": "none"}, "notes_on_the_results": {"notes": ["The free electrons' plasma energy is 4.02 eV (4.4 along a, 3.5 along b and 4.1 along c). The plasmon is given for light polarised along a, where the crystal conducts best. That polarisation's ε₁ first rises through zero at 1.96 eV, but with an ε₂ of 23 that is too damped to count as a plasmon. That polarisation has no plasmon up to 24 eV.", "For light polarised along a, the ε₂ of the transitions between bands is already over 1 at 0.3 eV, the lowest energy that is looked at, so no onset is given.", "At 633 nm, by axis, ε is −0.02 + 23i along a, −9.3 + 25i along b and −11 + 21i along c. Depending on the polarisation, it reflects 56% along a, 65% along b and 66% along c, a contrast of 10 points.", "The absorption of a small sphere of it in water has no strong, clear peak between 0.5 and 5 eV, but rises to 95 μm² per μm³ by 5 eV. The sphere's plasmon needs ε₁ near −3.5 and a small ε₂.", "From 6.96 eV to 7.59 eV, ε₁ is negative for one polarisation and positive for another, and that is the widest of several such stretches. But to count as hyperbolic it has to be larger in size than ε₂ in both, and no such range is 0.05 eV wide. Within that stretch it comes nearest at 7.19 eV, where ε is −0.03 + 3.6i along a, −0.14 + 3.4i along b and 0.14 + 3.3i along c."]}, "run_times": {"this_property": ["r²SCAN single point with independent-particle optics (13 atoms, 320 k-points, 80-point k-mesh for the optics, 210 bands, k·p interpolation between the k-points): 2.8 min on 4 vCPUs (Intel Xeon)."]}}